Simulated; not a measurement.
{"formula": "Zn3TeS2", "space_group": "Cc", "property": "point defect", "of": {"defect": "Te vacancy"}, "method": {"name": "r²SCAN supercell at one k-point, searched from several starting structures in PBEsol, corrected for its size, and set against HSE06's band edges", "program": "VASP 6.6.1, with our DFT code for the band edges and the permittivity, and pydefect 0.10.1 for the correction", "known_error": "Seven anion vacancies' levels were 0.6 eV from measured ones on average; formation energies were 0.5 eV off for Schottky and Frenkel pairs, nearly all in halides, and a like calculation of neutral oxygen vacancies was 0.8 eV off."}, "notes": ["Charges from +2 to 0 were calculated, in a supercell of 48 atoms whose images lie 10.5 Å apart. There, at one mean-value k-point, away from Γ, VASP relaxed seven defect structures with PBEsol, and then, with r²SCAN, the best at each charge that the defect held. A relaxation stops, often at its first step in the second functional, once it is predicted to gain under 4 meV more in the first or 8 meV in the second, and that gain is counted. One that runs out of steps may have up to 50 meV left. The size correction (after Kumagai and Oba) uses a static permittivity of 9.6 to 9.7 by axis.", "The remaining notes are on the crystal's structure and ground state.", "The gap in r²SCAN is typically 20 to 30% too narrow, by our tests."], "caution": "Some of these results are doubtful; see the notes after them.", "structure": {"cell": {"a": 6.892, "b": 11.947, "c": 6.883, "beta": 109.35}, "sites": [["Zn", "4a", 0, 0.0813, 0], ["Zn", "4a", 0.0364, 0.2355, 0.5024], ["Zn", "4a", 0.0448, 0.3992, 0.0326], ["Te", "4a", 0.4021, 0.0859, 0.1348], ["S", "4a", 0.4005, 0.2568, 0.6369], ["S", "4a", 0.4021, 0.4171, 0.1359]], "relaxed_in": "r²SCAN", "starting_structure": "a calculated one from the Alexandria database"}, "values": {"host_band_gap_eV": 2.58, "stable_charges": null, "transition_levels": [{"charges": "+2/0", "above_valence_band_eV": 1.23, "below_conduction_band_eV": 1.35}], "formation_energy_with_fermi_level_at_valence_band_top_eV": {"+2": -0.36, "+1": 1.3, "0": 2.1}, "formation_energy_with_fermi_level_in_mid_gap_eV": 2.1, "growth_for_these_energies": {"favours_the_defect": "most", "chemical_potentials_from_elements_at_0_K_eV": {"Te": -1.14}, "in_equilibrium_with": ["the phases into which the crystal would decompose, in its place", "elemental Zn", "solid ZnTe from the Materials Project"]}, "opposite_growth": {"chemical_potentials_from_elements_at_0_K_eV": {"Te": 0.0}, "in_equilibrium_with": ["the phases into which the crystal would decompose, in its place", "elemental Te"], "adds_to_formation_energy_eV": 1.14}, "capture_of_a_carrier": {"charge_before": 1, "captures": "hole", "zero_phonon_line_eV": 1.66, "relaxation_energy_eV": 1.27, "mean_phonon_energy_meV": 17, "huang_rhys_factor": 76.1, "classical_barrier_to_nonradiative_capture_eV": 0.03, "emission_peak_if_radiative_eV": null, "emission_width_at_300_K_eV": null}}, "ground_state": {"method": "r²SCAN", "program": "our DFT code", "energy_above_hull_meV_per_atom": 42, "magnetic_order": "none"}, "notes_on_the_results": {"notes": ["Aligned by the mean electrostatic potential, HSE06's valence-band top lies 0.33 eV below r²SCAN's, and its conduction-band bottom 0.20 eV above r²SCAN's, whose gap is 2.05 eV with the supercell's settings. These values leave out spin–orbit coupling, which narrows the ground state's gap by 0.10 eV. Unless it is said below, a deep level stays put while those edges move, so its depth changes by that edge's shift.", "The level (+2/0) takes more than one electron at once (negative U), and there the charge +1 lies 0.43 eV higher.", "At a charge of +2, its 4 nearest Zn (at first 2.59 to 2.63 Å away) move about 0.45 Å outwards. At a charge of 0, its 4 nearest Zn (at first 2.59 to 2.63 Å away) move by up to 0.5 Å outwards and 0.7 Å inwards.", "These energies put the crystal 42 meV per atom above its competing phases of other formulas, so it is taken as level with them, which narrows the chemical potentials' range or fixes them.", "At a charge of +1 the defect can capture a hole from the valence-band top, which frees 1.66 eV. The atoms then move, by 8.0 amu^½ Å in mass-weighted distance, and give 1.27 eV to phonons, so the emission peaks at 0.40 eV. Of that relaxation, 0.15 eV is the correction for the cell's size, mostly for the ions' polarisation beyond it. The motion and its forces are only those within the cell. By the forces that set off that motion, the phonons' mean energy is 17 meV, and so the Huang–Rhys factor is 76. That makes the band 0.34 eV wide at half its height in the cold, and 0.61 eV at 300 K. The two states' parabolas cross 0.03 eV up, which is the classical barrier to capture without light. Any error in HSE06's gap passes into these energies. This capture is at the level (+2/+1), 1.66 eV above the valence-band top and 0.92 eV below the conduction-band bottom. That isn't among the levels above, since the state at a charge of +1 misses being stable by 0.43 eV where it comes nearest. In that state, with one unpaired electron and 48% of the atoms' spin on two Zn, its 4 nearest Zn (at first 2.59 to 2.63 Å away) move by up to 0.4 Å outwards and 0.3 Å inwards. Stiff modes rule the phonons' mean energy, so the Huang–Rhys factor is a lower bound. By these energies so much of what the capture frees goes to phonons that it would hardly give light, so its peak and width are only for information. In our tests in GaN, this method's emission peaks were 0.15 to 0.9 eV too low.", "No run was made at a negative charge, since the search stops where PBEsol shows no level of the defect's own for more electrons, so such a state isn't ruled out.", "A separate search, for the crystal's doping limits, found this defect lower, with a formation energy at the valence-band top of 6.31 eV at a charge of −2 and 9.60 eV at −3. So which charges are stable isn't settled, nor is any level or energy that this undercuts. With the Fermi level at the conduction-band bottom, S on Te's site and a distant vacancy of S together cost 1.2 eV less, so there this vacancy may turn into such a pair.", "These numbers aren't settled, and are only for information. The charges that came out stable are +2 and 0.", "With the Fermi level less than 0.18 eV above the valence-band top its energy is below zero, so it would form until it had pushed the Fermi level back.", "HSE06 often makes so wide a gap too narrow, by a few tenths of an eV or, in the widest, by over 2 eV, so levels may lie further from one edge or both than is given, and one just inside the true gap may be missed. The edges' error also passes into the formation energies of charged states, and of those with a shallow or localised carrier."]}, "run_times": {"this_property": ["Our DFT code, r²SCAN single point (12 atoms, 36 k-points): 11 s on 4 vCPUs (Intel Xeon 6975P-C).", "Our DFT code, HSE06 single point (12 atoms, 36 k-points): 83 s on 16 vCPUs (Intel Xeon).", "Our DFT code, r²SCAN single point with band energies (12 atoms, 80 k-points, bands at 4 k-points): 13 s on 4 vCPUs (Intel Xeon 6975P-C).", "Our DFT code, r²SCAN DFPT Γ-point phonons, permittivity and Born charges with their ground state (12 atoms, 4×4×4 k-mesh, further k-points of its own for the field's response): 1.8 min on 16 vCPUs (AMD EPYC).", "pydefect, finite-size charge corrections, 8 runs: 2 to 3 s each on 4 vCPUs (Intel Xeon), summing to 18 s.", "Its runs, timed or not, include those on the perfect crystal, and any on an element, but not those behind its hull of competing phases."]}}